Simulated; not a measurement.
{"formula": "CaMgGeO4", "space_group": "Pnma", "property": "vacancy", "of": {"defect": "O vacancy", "site": ["O", "4c", 0.4209, 0.25, 0.2692], "charge": 0}, "method": {"name": "r²SCAN supercell, relaxed in a fixed cell", "program": "dft", "known_error": "In 25 pure metals the vacancy's energy was 0.3 eV from the measured one on average and up to 1.1 eV off, and O's in twelve oxides 0.8 eV and up to 1.9; no alloy or metallic compound was checked, and of magnetic compounds only two oxides, whose O vacancies were 0.3 and 0.9 eV too high."}, "notes": ["It is in a supercell of 112 atoms that repeats every 11.9 Å.", "In the compound the chemical potential of O is at most its element's, and wherever it is lower, the vacancy costs less by as much.", "Only the neutral defect was calculated, though in a crystal with a gap a charged one may cost less.", "An element's sites are numbered in the order in which the structure lists them.", "The remaining notes are on the crystal's structure and ground state.", "The gap in r²SCAN is typically 20 to 30% too narrow, by our tests."], "values": {"formation_energy_with_its_atom_put_in_its_element_eV": 4.1, "the_same_with_no_atom_moved_eV": 4.77, "element_as": "O₂ molecules", "change_of_net_moment_muB": 0.0}, "structure": {"cell": {"a": 11.241, "b": 6.378, "c": 4.994}, "sites": [["Ca", "4c", 0.2255, 0.25, 0.4881], ["Mg", "4a", 0, 0, 0], ["Ge", "4c", 0.4199, 0.25, 0.9213], ["O", "4c", 0.0576, 0.25, 0.756], ["O", "4c", 0.4209, 0.25, 0.2692], ["O", "8d", 0.1475, 0.5319, 0.2645]], "relaxed_in": "r²SCAN", "starting_structure": "a calculated one from the Materials Project"}, "ground_state": {"method": "r²SCAN", "program": "dft", "energy_above_hull_meV_per_atom": 0, "magnetic_order": "none"}, "notes_on_the_results": {"notes": ["Of the sites that DFT relaxed, the cheapest is O2.", "Relaxing moves the nearest atom, Ge, by 0.20 Å inwards.", "The crystal's gap in r²SCAN is 4.45 eV, and the vacancy leaves 2.0 electrons in it, about 0.3 eV above the valence band, and 2.0 electrons in it, about 1.5 eV above the valence band. Further filled levels lie up to about 0.3 eV above the valence band.", "A learned potential (PET-OMat) gave DFT its first guesses, and found no other low minimum by pushing the atoms around this vacancy. Also relaxed: O3, 0.31 eV higher (its largest move is Ge's 0.33 Å and its highest filled level lies about 1.6 eV above the valence band); O1, 0.50 eV higher (its largest move is Ge's 0.32 Å and its highest filled level lies about 1.7 eV above the valence band)."]}, "run_times": {"this_property": ["The learned potential PET-OMat, relaxations of a supercell with a vacancy (111 atoms, 3 defect positions): 79 s on 16 vCPUs (Intel Xeon).", "r²SCAN relaxation in a fixed cell, 6 runs (4 k-points): from 4.2 min (112 atoms, 4 steps) to 8.4 min (111 atoms, 7 steps) on 16 vCPUs, summing to 33 min.", "r²SCAN single point, 14 runs (111 atoms): from 54 s (4 k-points) to 4.3 min (4 k-points, spin-polarised) on 16 vCPUs, summing to 39 min.", "r²SCAN single point, 2 runs (28 atoms): 19 s (16 k-points) and 38 s (64 k-points) on 4 vCPUs (AMD EPYC).", "Together these used 20 vCPU-hours.", "Its runs, timed or not, include those on the perfect crystal, but not any shared ones behind its element's energy."]}}